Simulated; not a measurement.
{"formula": "Hf5Si4", "space_group": "P4_12_12", "property": "pair of antisites", "of": {"defect": "Hf and Si on each other's sites", "ends_as": "another defect, in which an exchanged atom lies far from the site that it was given", "charge": 0}, "method": {"name": "r²SCAN supercell, relaxed in a fixed cell", "program": "dft", "known_error": "It wasn't checked against measurement; in our tests larger cells changed it by up to 0.52 eV, and may change it by more where the two atoms aren't neighbours or leave their sites."}, "notes": ["Two nearby atoms of unlike elements, from among Hf and Si, were exchanged in a supercell of 72 atoms that repeats every 10.0 Å, and all atoms were relaxed in the fixed cell.", "An element's sites are numbered in the order in which the structure lists them.", "The values leave out spin–orbit coupling."], "caution": "The crystal's structure or ground state is in some doubt; see the notes after the results.", "structure": {"cell": {"a": 7.036, "c": 12.838}, "sites": [["Hf", "4a", 0.1745, 0.1745, 0], ["Hf", "8b", 0.0007, 0.8533, 0.1235], ["Hf", "8b", 0.002, 0.6524, 0.7165], ["Si", "8b", 0.0484, 0.3016, 0.8132], ["Si", "8b", 0.1464, 0.7958, 0.9271]], "relaxed_in": "r²SCAN", "starting_structure": "a calculated one from the Materials Project"}, "values": {"energy_to_exchange_two_nearby_atoms_eV": 3.71}, "ground_state": {"method": "r²SCAN", "program": "dft", "energy_above_hull_meV_per_atom": 6, "magnetic_order": "none"}, "notes_on_the_results": {"notes": ["The cheapest pair that stays exchanged is Hf2–Si2 (2.64 Å), whose exchange takes 3.71 eV.", "The exchanged Si ends 1.4 Å from the site that it was given, so the energy is that of what the swap turns into, and not of a plain pair of antisites. The distances that shorten by 0.4 Å or more, to under 3.6 Å, are 1 Hf–Si from 3.56 to 2.62 Å, 1 Hf–Si from 3.68 to 2.67 Å, 2 Hf–Si from 3.83 to 2.88 Å, 1 Hf–Si from 3.36 to 2.86 Å, 1 Hf–Si from 4.59 to 3.31 Å and 1 Si–Si from 4.73 to 3.60 Å. In all, 1 Si and 1 Hf move by 1.2 to 1.4 Å.", "A learned potential (PET-OMat) gave DFT its first guesses, and found no other low minimum by pushing the atoms around this pair, leaving aside any in which it goes back. Also relaxed: Hf2–Si1 (2.67 Å), 0.96 eV higher; Hf3–Si1 (3.02 Å), 3.08 eV higher; Hf3–Si1 (5.33 Å), 4.33 eV higher; Hf3–Si1 (4.72 Å), 4.35 eV higher; Hf3–Si1 (5.20 Å), 4.41 eV higher; Hf3–Si1 (5.38 Å) from its first guess, 4.46 eV higher; Hf3–Si1 (4.90 Å) from its first guess, 4.46 eV higher; Hf3–Si1 (5.35 Å) from its first guess, 4.47 eV higher; Hf3–Si1 (4.75 Å) from its first guess, 4.49 eV higher; Hf3–Si1 (5.35 Å) from a pushed guess, 4.53 eV higher; Hf3–Si1 (4.90 Å) from a pushed guess, 4.54 eV higher; Hf3–Si1 (5.38 Å) from a pushed guess, 4.59 eV higher; and 1 more. Part of that comparison is only on the relaxation's coarser k-points. Hf3–Si2 (2.87 Å), Hf3–Si1 (2.80 Å) and Hf3–Si1 (2.78 Å) don't count, since on relaxing one of the two atoms goes back to its own site. Further pairs were relaxed only with that potential, which puts Hf2–Si2 (2.60 Å), Hf2–Si1 (2.65 Å), Hf2–Si2 (2.75 Å) and 7 more higher, though it can misrank them.", "The remaining notes are on the crystal's structure and ground state.", "Learned potentials relaxed some other structures of this formula and put them higher, and DFT didn't calculate them, so one may still be lower."]}, "run_times": {"this_property": ["The learned potential PET-OMat, relaxations of a supercell with an antisite pair, 2 runs (72 atoms): 37 s (7 defect positions) and 58 s (16 defect positions) on 16 vCPUs (Intel Xeon).", "r²SCAN relaxation in a fixed cell, 20 runs (72 atoms, 3×3×3 k-mesh): from 2.8 min (5 steps) to 10 min (14 steps) on 16 vCPUs (AMD EPYC), summing to 1.7 h.", "r²SCAN single point, 2 runs (36 atoms): 60 s (54 k-points) and 3.3 min (216 k-points) on 4 vCPUs (AMD EPYC 9R45).", "r²SCAN single point, 8 runs (72 atoms, 108 k-points): 6.8 to 8.4 min each on 16 vCPUs (AMD EPYC), summing to 59 min.", "Together these used 44 vCPU-hours.", "Its runs, timed or not, include those on the perfect crystal."]}}